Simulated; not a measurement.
{"step": "Ti(N(CH3)2)2Cl2* → Ti(N(CH3)2)2Cl* + Cl*", "covered_by": "N(CH3)2*, 4 in the cell, or 2.9 a nm²", "face": "Al₃Ti(110)", "about": "Part of a network of reactions for the thermal atomic layer deposition of Al3Ti on itself. The slab was cut from the crystal at rev-vdW-DF2's lattice (a = 3.833, c = 8.610 Å), and is 8.1 Å thick, with its lowest 57% of atoms held and Al outermost. In rev-vdW-DF2 it had the lowest surface energy of 23 endings of 9 low-index faces that aren't polar, each in its smallest cell, at chemical potentials midway between those of the film's equilibria with its two neighbouring solids. In rev-vdW-DF2's tests of this slab with Cl, CO and an adatom, a finer k-mesh than the energies' moved an energy of adsorption by up to 0.03 eV (1.9%), a wider cell (where the site was the same) by 0.007 eV (0.5%), and more held layers by 0.07 eV (4.5%), where the percentages are of those energies' mean size.", "method": "Plane-wave PAW DFT in our DFT code. rev-vdW-DF2 made the structures and vibrations, from starts that learned potentials proposed, and r²SCAN+rVV10, optB88-vdW and RPBE are single points on those structures. optB88-vdW is close kin to rev-vdW-DF2, so their agreement shows little. RPBE has no dispersion, so it binds large fragments too weakly, to the slab and to each other. A star marks what is adsorbed. Energies are electronic, with no zero-point energy unless they say so. PET-MAD ran with D3 dispersion. The slab is Al66Ti18, with its lowest 48 atoms held, in a cell of 1.40 nm² by 25 Å, with a dipole correction. Its k-mesh is 2×2 shifted for structures and 3×3 shifted for energies, which are extrapolated from a Gaussian smearing of 0.2 eV. Each energy had a search for lower electronic states. rev-vdW-DF2's also tested for a magnet, and the other methods have spin only where it found one. In a bond or a structure the slab's atoms are marked (s) and the layer's (l), and z is from the slab's highest atom under the layer alone. Atoms count as bonded within 1.22 times the sum of their covalent radii plus 0.1 Å, and hollows of different stacking aren't told apart. Wavenumbers are with the slab held still, so by the reduced mass the stretch of a bond to one of its atoms is too low, by up to about half where that atom is much the lighter. The layer is held still too, so the stretch of a heavy atom's bond to one of its light atoms can be several times too low. The layer's copies are spectators, and whatever the equation names is added to them. Every structure has that same count, which stay whole on the slab but are arranged anew, and its energy is taken against the layer alone, as its own search arranged it, which needn't be the lowest way. What is added can squeeze the spectators into the rest of a small cell, which can cost more than on a wide face at this coverage. Only a metal atom that is added, bare or in a complex, may bond to spectators, and not if one of its ligands is their like. Any other bond to one counts as another species, and so as another step. Whether such a layer would form, or last at a process's temperature, isn't tested here. Each reactant and product is at its lowest found, in a cell of its own with the whole layer. But Ti(N(CH3)2)2Cl2* was sought by landing the free molecule, so a lower form may lie behind a barrier. A path may pass through such a form, and the values still count from the given one.", "the_layer_alone_in_rev-vdW-DF2": {"copies_by_their_bonds": {"N to 2 Al": 4}}, "search": "The learned potential PET-MAD began 18 scans and 40 guesses with the bonds half made, tried tops in 80 further arrangements of the spectators, and refined the lowest. DFT tried 2 of its lowest paths, and a lower one may exist. Moves between sites, of the spectators too, are taken to be faster than the step.", "known_errors": ["Against 15 barriers of small molecules on Ru, Rh, Ir and NiAl, derived from measurements (three are those of functionals that match molecular beams, one of them RPBE), the mean absolute error was 0.41 eV (46% of the mean size) in rev-vdW-DF2, 0.50 (55%) in r²SCAN+rVV10, 0.35 (39%) in optB88-vdW and 0.16 (18%) in RPBE. On average rev-vdW-DF2 put the 7 from the gas 0.56 eV (77%) too low, the 5 splittings on the surface 0.29 eV (31%) too low and the 3 recombinations 0.28 eV (22%) too high. In rev-vdW-DF2, 29 differences between them of over 0.2 eV (0.87 on average) were 58% off, and 86% had the right sign. So rev-vdW-DF2 missed our pass mark (0.2 eV and 25%, with differences under 50% off and 85% right in sign). RPBE met it. Trends between faces are barely tested. No measured case had a halogen, a precursor or a large ligand, or was on Mo or a silicide.", "In all 26 whole reactions that were checked against tabulated enthalpies (of metal halides, carbonyls and RuO₄), all four methods put the way from the gaseous precursor to the film too far uphill, by a mean 1.6 to 1.9 eV a molecule (47% to 57% of the mean size). Their spread doesn't show this error, and how it's shared among the steps is unknown.", "That check is of clean faces. Among spectators only two values were checked, water's binding among O on Ru and CO's barrier to burning among O on Rh (with 0.44 of a layer, against the measured 0.5), and the mean absolute error was 0.18 eV (20% of the mean size) in rev-vdW-DF2, 0.33 (37%) in r²SCAN+rVV10, 0.18 (21%) in optB88-vdW and 0.27 (30%) in RPBE. These are too few for a pass.", "A lower arrangement may exist. A fragment that is no step's reactant has seldom had such a start.", "Of 161 random states and tops on covered faces, a search twice as long from another seed found one lower by over 0.1 eV for 29 (18%), by 1.12 eV at most, and only a higher one for 25. It found one for 1 of the 2 that had none.", "In 14 random cases with no spin in the narrower cells, VASP's r²SCAN+rVV10 gave the saddles' heights over their two ends within 0.008 eV of this program's on average (1.0% of their mean size), and 0.04 eV at worst."], "outcome": "The top is a saddle that was converged on DFT's forces, with a negative curvature along its mode. DFT relaxations from its two sides gave the structures before and after it. Those could stop at 0.05 eV/Å, so either may be a shelf and no true minimum.", "top_above_the_reactants_eV": {"covered": {"rev-vdW-DF2": 0.59, "r²SCAN+rVV10": 0.54, "optB88-vdW": 0.56, "RPBE": 0.75, "range": "0.21 eV, 34% of their mean size (0.05 eV without RPBE)"}, "clean": {"rev-vdW-DF2": 0.53, "r²SCAN+rVV10": 0.5, "optB88-vdW": 0.52, "RPBE": 0.4}}, "top_above_the_free_molecule_eV": {"covered": {"rev-vdW-DF2": -0.07, "r²SCAN+rVV10": -0.27, "optB88-vdW": -0.27, "RPBE": 2.97, "range": "3.24 eV, 362% of their mean size (0.20 eV without RPBE)", "signs": "differ, but only by RPBE's"}, "clean": {"rev-vdW-DF2": -1.65, "r²SCAN+rVV10": -1.81, "optB88-vdW": -1.71, "RPBE": 0.23}}, "rise_of_the_top_from_the_clean_face_eV": {"rev-vdW-DF2": 1.58, "r²SCAN+rVV10": 1.54, "optB88-vdW": 1.44, "RPBE": 2.74, "range": "1.30 eV, 71% of their mean size (0.14 eV without RPBE)", "signs": "agree"}, "entrance": "PET-MAD pressed the molecule through the layer onto the slab and lifted it off in several ways, and DFT relaxed only the highest point of the lowest one or two, with the height of its centre held and springs that keep its bonds from stretching far, which can raise it. A point whose layer then moved by over 0.8 Å is passed over, so the easiest way in may be lower. It lay 5.0 Å from the slab, and at -0.20 eV against the free molecule in rev-vdW-DF2. So no clear barrier over the gas was seen, but the potential may hide one further in.", "rates": {"about": "By transition-state theory, at kT/h over the highest in free energy of the top and the two sides, with no tunnelling, diffusion or count of equivalent paths. Where two fragments meet, a constant is per site, and is to be multiplied by both coverages. The adsorbate's atoms vibrate harmonically on a rigid slab, with imaginary modes and those under 50 cm⁻¹ raised to that, which understates the entropy of what is loosely bound. They leave out the layer's own vibrations and the entropy of its arrangements. The products apart have no energy here, so no rise to them is counted.", "°C": [200, 300, 400], "forward": {"rev-vdW-DF2_zero_point_change_to_the_top_eV": 0.04, "rev-vdW-DF2_prefactor_over_the_top_at_300_°C_per_s": "7.4e+11", "log10_rate_constant_per_s": {"rev-vdW-DF2": [5.2, 6.4, 7.2], "r²SCAN+rVV10": [5.7, 6.8, 7.5], "optB88-vdW": [5.5, 6.6, 7.4], "RPBE": [3.5, 4.9, 5.9], "range": [2.2, 1.9, 1.6], "range_without_RPBE": [0.5, 0.4, 0.3]}}, "from_the_gas": {"about": "Of an ideal gas that is trapped at every collision, and then either leaves or takes this step, on 15 sites a nm². It assumes a free way to where the path begins, which may be a ready hole in the layer, so the real chance may be orders of magnitude lower.", "collisions_per_site_and_s_at_10_Pa": [5600.0, 5100.0, 4700.0], "log10_chance_per_collision_if_the_way_in_is_free": {"rev-vdW-DF2": [-10.1, -10.0, -9.9], "r²SCAN+rVV10": [-8.0, -8.3, -8.4], "optB88-vdW": [-7.9, -8.2, -8.4], "RPBE": [-42.5, -36.7, -32.6], "range": [34.6, 28.5, 24.2], "range_without_RPBE": [2.2, 1.8, 1.5]}}}, "in_rev-vdW-DF2": {"apart": {"Ti(N(CH3)2)2Cl2*": "Ti to 4 Al and 1 Ti; N to 1 Al; Cl to 1 Al (×2)"}, "along_the_path": {"before": {"eV_against_the_top_on_the_structures_mesh": -0.31, "parting_Ti1–Cl20_Å": 2.46, "bonded": "Ti to 4 Al and 1 Ti; N to 1 Al (×2); Cl to 1 Al (×2)"}, "top": {"eV_against_the_top_on_the_structures_mesh": 0.0, "parting_Ti1–Cl20_Å": 3.25, "bonded": "Ti to 4 Al and 1 Ti; N to 1 Al (×2); Cl to 2 Al; Cl to 1 Al"}, "after": {"eV_against_the_top_on_the_structures_mesh": -0.64, "parting_Ti1–Cl20_Å": 4.97, "bonded": "Ti to 4 Al and 1 Ti; N to 1 Al (×2); Cl to 1 Al (×2)"}}, "at_the_top": {"bonds_to_the_slab_Å": {"Ti1–Ti(s)": [2.72], "Ti1–Al(s)": [2.86, 2.88, 2.93, 3.04], "N6–Al(s)": [2.01], "N15–Al(s)": [2.08], "Cl20–Al(s)": [2.42, 2.74], "Cl21–Al(s)": [2.48]}, "own_bonds_Å": {"Ti1–N6": 2.17, "C2–N6": 1.47, "N6–C7": 1.48, "Ti1–N15": 2.15, "C11–N15": 1.47, "N15–C16": 1.48, "Ti1–Cl21": 2.42}, "bader_charge_e": -1.86, "bader_charges_e": {"Ti1": 1.21, "C2": 0.31, "N6": -1.34, "C7": 0.29, "C11": 0.3, "N15": -1.33, "C16": 0.31, "Cl20": -0.83, "Cl21": -0.75}, "work_function_eV": {"the_layer_alone": 3.23, "with_it": 3.27}, "moment_of_the_cell_μB": 0.27, "wavenumbers_cm-1": "97i 81 101 111 128 145 158 168 176 182 197 209 210 238 240 246 271 283 298 318 343 356 391 396 447 516 572 894 912 1021 1024 1070 1082 1097 1103 1122 1134 1185 1206 1385 1385 1409 1412 1422 1428 1431 1434 1438 1451 1453 1459 2824 2881 2882 2889 2929 2931 2942 2961 3020 3036 3044 3121", "to_the_nearest_spectators_Å": ["H9–H(l) 2.16", "Cl21–H(l) 2.52", "H19–H(l) 2.54"], "structure_Å": "Ti1 0.00 0.00 1.41; C2 2.55 1.49 2.67; H3 3.00 2.46 2.93; H4 3.21 0.98 1.96; H5 2.50 0.87 3.58; N6 1.22 1.67 2.08; C7 0.35 2.26 3.12; H8 -0.27 1.49 3.63; H9 0.96 2.73 3.90; H10 -0.34 3.01 2.71; C11 -2.70 -1.08 2.54; H12 -2.67 -0.48 3.46; H13 -3.31 -1.98 2.74; H14 -3.18 -0.48 1.76; N15 -1.35 -1.50 2.14; C16 -0.91 -2.36 3.26; H17 0.04 -2.85 3.08; H18 -0.81 -1.76 4.18; H19 -1.68 -3.13 3.46; Cl20 -2.55 1.93 2.01; Cl21 1.77 -1.43 2.23; Ti(s) -0.09 0.03 -1.31; Al(s) -1.45 -2.12 0.16; Al(s) 1.28 2.26 0.16; Al(s) 1.31 -2.14 -0.11; Al(s) -1.46 2.18 -0.13; Al(s) -4.18 2.20 -0.17; H(l) 0.86 4.85 3.49; H(l) 4.15 -0.71 2.67; H(l) -2.55 -5.51 3.25"}}, "notes": ["In RPBE the reactant lies above the free molecule at this structure, so barriers and rates from that state mean little there."], "doubts": ["Some of these results are doubtful; see the notes after them."], "notes_on_the_results": {"doubts": ["The top has a moment in r²SCAN+rVV10 that differs from rev-vdW-DF2's by over 2 μB, so that energy may include the slab's own magnetism.", "The top had the program's warning on its electronic state: unconfirmed state.", "The clean face's top has a moment in r²SCAN+rVV10 that differs from rev-vdW-DF2's by over 2 μB, so that energy may include the slab's own magnetism."]}, "run_times": ["a search for a fragment's layers with the learned potential PET-MAD (174 atoms): 5,195 s on 16 vCPUs (AMD EPYC).", "anneals by molecular dynamics, and relaxations with a learned potential, and not DFT (120 atoms): 124 s on one shared H100.", "relaxations with a learned potential, and not DFT (120 atoms): 2 s on one shared H100.", "rev-vdW-DF2 relaxation of a slab in our DFT code, 5 runs (120 atoms): 70 to 174 s each on 16 vCPUs (AMD EPYC, Intel Xeon).", "rev-vdW-DF2 single point on a slab in our DFT code, with a search for lower electronic states, 2 runs (120 atoms): 42 to 391 s each on 16 vCPUs (AMD EPYC, Intel Xeon).", "a search for a fragment's poses with the learned potential PET-MAD (105 atoms): 1,803 s on 16 vCPUs (Intel Xeon).", "a search for a step's saddles with the learned potential PET-MAD, 2 runs (105 to 141 atoms): 518 to 1,586 s each on 16 vCPUs (Intel Xeon).", "a search for a fragment's poses among spectators with the learned potential PET-MAD (141 atoms): 1,633 s on 16 vCPUs (AMD EPYC).", "rev-vdW-DF2 search for a saddle and its ends in our DFT code, with the learned potential PET-MAD choosing the steps (141 atoms): 1,824 s on 16 vCPUs (Intel Xeon).", "r²SCAN+rVV10 single point on a slab in our DFT code, with a search for lower electronic states (120 atoms): 167 s on 16 vCPUs (AMD EPYC).", "optB88-vdW single point on a slab in our DFT code, with a search for lower electronic states (120 atoms): 72 s on 16 vCPUs (AMD EPYC).", "RPBE single point on a slab in our DFT code, with a search for lower electronic states (120 atoms): 50 s on 16 vCPUs (AMD EPYC).", "rev-vdW-DF2 single point on a slab in our DFT code, with a search for lower electronic states (141 atoms): 280 s on 32 vCPUs (Intel Xeon).", "r²SCAN+rVV10 single point on a slab in our DFT code, with a search for lower electronic states (141 atoms): 1,435 s on 32 vCPUs (AMD EPYC).", "optB88-vdW single point on a slab in our DFT code, with a search for lower electronic states (141 atoms): 158 s on 32 vCPUs (AMD EPYC).", "RPBE single point on a slab in our DFT code, with a search for lower electronic states (141 atoms): 189 s on 32 vCPUs (Intel Xeon).", "rev-vdW-DF2 force constants of an adsorbate by finite differences in our DFT code, 4 runs (141 atoms): 624 to 1,252 s each on 16 vCPUs (AMD EPYC, Intel Xeon)."]}